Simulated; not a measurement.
{"material": "amorphous SiO₂/largely crystalline HfO₂ with an oxide layer of 75% Gd and 25% Th", "family": "dipole layers between amorphous silica and largely crystalline hafnia", "design": {"dopant": "Gd", "codopant": "Th", "share": 25}, "added_cations_1e14_per_cm2": {"Gd": 5.44, "Th": 1.81}, "method": "Learned potentials made this structure. NEP89 quenched the two films, and PET-MAD relaxed them, and then, with every mass set to 25 u, melted the middle of the stack at 5000 K, held it at 3200 K for 4.5 ps, cooled it to 1400 K in 9 ps and then to 100 K, and relaxed it. r²SCAN in VASP at 420 eV (PAW, Γ point, dipole correction) then relaxed it for up to 12 steps, towards 0.12 eV/Å. Atoms tagged 0 stayed where the potentials put them, and those tagged 2 moved as one body. A threshold shift is the vacuum step of a blank, which is the same stack with a layer of HfO₂, less this stack's. The learned potential is poor for open 4f shells, so it melted Y in place of Gd, and only the DFT relaxation tells the two apart. There Gd is trivalent, with its 4f electrons held in the core, so their levels are left out of the gap. Our DFT code has no PAW file of Eu, Gd or Yb with 4f in the core, so VASP calculated these cells. The undoped ones are our DFT code's.", "check_against_measurements": "This method missed its check: for six elements, differences between mean shifts were 0.32 V off, where 0.25 was allowed and predicting no change gives 0.44. That supports a large change's direction, and not its size. The other quantities are unchecked. Measured with Gd alone, in other stacks: about −0.35 V from a cap of unknown dose, though +0.11 V without the gate's silicon overlayer (Caraveo-Frescas et al., Applied Physics Letters, 2012). No measured shift was compared for Th.", "limits": "There is no silicon channel, gate metal or fixed charge, and the layer was put at the interface by hand. The potentials have no explicit long-range electrostatics. PET-MAD's energies favour large dipoles more than r²SCAN's do, so it probably exaggerates differences between layers. The slab's free faces can set its gap. The melt's height is fixed by an assumed volume for each oxide, which the added thickness mostly repeats.", "note": "This is one small glass. Its step scatters from glass to glass by 0.6 to 1.2 V, depending on the layer, so only the mean of many is a prediction. A state's shares are of its weight inside VASP's PAW spheres, and another division would give other shares.", "zero_of_the_shifts": "The blank only adds HfO₂ to HfO₂, which should shift nothing, yet its vacuum step lies 0.26 ± 0.05 V from that of the stack with no layer, for an unknown cause. So the zero of these shifts is unsure by about that much, and those from the blank were mostly more negative than the measured ones.", "threshold_shift_of_all_cells_V": {"mean": -0.355, "standard_error": 0.073, "cells": 128, "mean_from_the_stack_with_no_layer": -0.09}, "r2SCAN": {"vacuum_step_hafnia_less_silica_eV": -2.483, "slab_gap_eV": 3.714, "highest_filled_state_shares": {"O": 0.86, "Si": 0.0, "Hf": 0.0, "Gd": 0.03, "Th": 0.1}, "lowest_empty_state_shares": {"O": 0.15, "Si": 0.0, "Hf": 0.84, "Gd": 0.0, "Th": 0.0}, "threshold_shift_V": 1.936, "largest_force_left_eV_per_angstrom": 0.386, "dopants": {"Gd": {"effective_coordination_number": 5.39, "oxygen_bond_angstrom": 2.287, "share_of_its_oxygens_on_Si": 0.57, "share_of_its_oxygens_on_Hf": 0.47}, "Th": {"effective_coordination_number": 4.87, "oxygen_bond_angstrom": 2.32, "share_of_its_oxygens_on_Si": 0.64, "share_of_its_oxygens_on_Hf": 0.27}}, "Si_O_Si_bridges": 40, "oxygens_on_one_Si": 17, "O_O_bonds": 0}, "structure_from_the_learned_potentials": {"cell_angstrom": [10.5, 10.5, 29.0], "elements": "O O Si Si O O O O O Si O O O Si Si Si O O Si O Si O O Si O Si O Si O O O O O O O Si Si O Si O Si Si Si O O O Si Si O Si O O O O Si O O Si O O O O O O Si O O O O O Si O Hf O O O O Hf Hf Hf O O O O O Hf O Hf O Hf O O O O Hf Hf O O Hf O O O Hf Hf Hf O O O O Hf O O Hf O O Hf Hf O O O O O O O O Hf O Hf O O O O Hf O O O Hf Hf O Hf O O Hf O O Gd O O O Gd O Th O O Gd O O O Gd Gd Gd O Th O O", "tags": "010111000101001111101011001110110110000000100001010000011011101101010011221212221111212121112222121211121222112221121122122111121112122122211212111111111111111111111", "positions_angstrom": [[4.548, 9.423, 6.27], [9.61, 3.715, 9.375], [1.286, 8.733, 8.879], [1.689, 1.91, 9.93], [3.932, 4.547, 15.831], [3.286, 1.558, 10.497], [8.358, 1.677, 8.44], [8.595, 7.397, 7.733], [8.01, 4.345, 7.545], [4.226, 5.469, 10.049], [7.079, 8.586, 5.78], [0.017, 9.67, 12.58], [4.397, 6.359, 8.657], [4.321, 5.8, 7.16], [5.439, 7.962, 13.043], [0.735, 4.625, 14.329], [8.95, 8.736, 10.081], [6.338, 4.356, 13.351], [9.129, 4.786, 10.488], [0.946, 1.65, 8.422], [9.336, 7.474, 9.179], [2.76, 8.645, 8.191], [5.856, 1.348, 9.644], [4.285, 6.05, 16.241], [8.089, 6.135, 5.554], [7.242, 4.876, 6.201], [9.651, 4.112, 14.254], [4.526, 2.389, 9.738], [0.874, 1.099, 11.076], [6.336, 0.711, 5.298], [5.343, 9.286, 14.188], [1.622, 3.465, 10.315], [6.229, 2.314, 7.337], [5.365, 2.876, 11.442], [1.278, 5.714, 17.95], [0.662, 1.818, 6.811], [0.393, 9.435, 6.204], [3.767, 2.085, 8.272], [6.037, 2.273, 5.74], [2.039, 2.406, 6.235], [8.977, 3.139, 8.009], [6.831, 1.205, 8.338], [1.351, 10.173, 11.709], [0.237, 0.528, 5.905], [6.647, 10.227, 7.717], [4.456, 2.57, 5.599], [3.451, 2.866, 6.854], [10.218, 9.835, 14.208], [1.895, 8.942, 5.762], [1.541, 4.681, 11.381], [9.952, 2.892, 6.726], [6.951, 3.549, 5.228], [3.434, 4.455, 7.137], [9.718, 8.455, 5.611], [8.378, 7.651, 6.146], [4.461, 3.983, 9.49], [1.654, 4.363, 12.988], [3.227, 8.516, 6.617], [2.635, 10.121, 12.7], [7.815, 4.197, 11.264], [10.477, 5.168, 11.327], [3.613, 6.975, 6.29], [2.781, 5.629, 10.834], [5.469, 5.576, 11.126], [6.135, 9.835, 6.22], [8.651, 6.194, 9.908], [0.512, 7.299, 9.055], [8.848, 8.97, 14.362], [0.296, 9.447, 7.817], [5.799, 5.492, 6.594], [6.231, 4.24, 11.743], [1.547, 9.293, 10.362], [1.632, 0.145, 22.242], [5.467, 8.899, 21.763], [6.347, 1.923, 18.098], [0.264, 0.148, 23.715], [1.402, 7.187, 20.128], [9.469, 1.894, 23.342], [1.631, 7.145, 22.241], [9.469, 8.893, 23.345], [4.17, 5.832, 17.93], [8.986, 1.772, 17.967], [4.05, 0.3, 19.753], [9.352, 0.169, 19.839], [5.512, 7.148, 23.721], [5.159, 1.13, 16.217], [8.324, 0.144, 23.771], [2.731, 7.25, 18.501], [2.744, 1.895, 21.958], [0.27, 5.344, 19.68], [4.113, 7.127, 20.033], [1.186, 1.762, 17.841], [0.264, 7.148, 23.716], [8.324, 3.645, 23.769], [4.216, 8.893, 23.346], [6.88, 7.145, 22.247], [9.055, 8.984, 17.979], [0.217, 5.4, 21.758], [10.475, 8.963, 19.592], [7.992, 1.895, 21.959], [6.918, 0.141, 16.4], [9.416, 3.891, 19.242], [5.284, 5.426, 19.674], [1.632, 3.645, 22.241], [5.214, 8.924, 19.7], [8.323, 7.144, 23.772], [5.512, 0.147, 23.72], [7.993, 5.396, 21.958], [3.86, 1.909, 17.744], [2.694, 0.177, 18.173], [7.994, 8.894, 21.959], [5.512, 3.647, 23.721], [4.216, 5.394, 23.347], [7.956, 3.661, 16.322], [1.3, 3.593, 20.072], [4.217, 1.894, 23.348], [5.026, 2.078, 19.661], [3.788, 8.913, 18.284], [0.217, 8.899, 21.759], [5.466, 5.4, 21.764], [6.516, 8.738, 18.073], [0.264, 3.646, 23.714], [3.071, 3.646, 23.769], [5.115, 1.672, 14.407], [6.624, 0.061, 20.041], [7.689, 3.482, 18.296], [6.648, 7.195, 20.125], [6.881, 0.144, 22.248], [4.056, 3.806, 19.566], [6.585, 3.588, 20.116], [3.059, 7.186, 16.227], [3.072, 0.144, 23.77], [7.793, 0.097, 18.363], [0.217, 1.9, 21.756], [2.745, 8.895, 21.955], [1.366, 0.142, 19.954], [9.468, 5.395, 23.343], [6.88, 3.645, 22.247], [5.465, 1.9, 21.763], [0.046, 1.877, 19.513], [1.268, 8.784, 18.002], [3.071, 7.144, 23.768], [7.812, 7.192, 18.378], [2.744, 5.395, 21.957], [1.23, 3.695, 15.622], [9.923, 2.46, 15.917], [8.464, 6.863, 16.42], [5.775, 8.804, 11.701], [6.865, 5.369, 18.277], [6.999, 8.629, 15.527], [6.916, 7.32, 13.479], [5.241, 0.662, 12.396], [0.635, 6.178, 14.732], [5.753, 6.604, 15.844], [8.095, 9.012, 11.999], [9.465, 6.968, 19.468], [10.071, 0.839, 14.684], [0.89, 9.078, 15.054], [3.072, 8.831, 14.578], [0.185, 7.451, 16.314], [2.632, 3.778, 17.401], [4.04, 7.287, 13.341], [7.624, 5.256, 14.751], [7.292, 0.423, 12.377], [3.58, 10.399, 16.239]]}, "structure_after_r2SCAN": {"cell_angstrom": [10.5, 10.5, 29.0], "elements": "O O Si Si O O O O O Si O O O Si Si Si O O Si O Si O O Si O Si O Si O O O O O O O Si Si O Si O Si Si Si O O O Si Si O Si O O O O Si O O Si O O O O O O Si O O O O O Si O Hf O O O O Hf Hf Hf O O O O O Hf O Hf O Hf O O O O Hf Hf O O Hf O O O Hf Hf Hf O O O O Hf O O Hf O O Hf Hf O O O O O O O O Hf O Hf O O O O Hf O O O Hf Hf O Hf O O Hf O O Gd O O O Gd O Th O O Gd O O O Gd Gd Gd O Th O O", "tags": "010111000101001111101011001110110110000000100001010000011011101101010011221212221111212121112222121211121222112221121122122111121112122122211212111111111111111111111", "positions_angstrom": [[4.548, 9.423, 6.27], [9.551, 3.753, 9.394], [1.286, 8.733, 8.879], [1.704, 1.931, 9.906], [4.02, 4.463, 15.652], [3.297, 1.614, 10.504], [8.358, 1.677, 8.44], [8.595, 7.397, 7.733], [8.01, 4.345, 7.545], [4.25, 5.485, 10.037], [7.079, 8.586, 5.78], [0.08, 9.597, 12.472], [4.397, 6.359, 8.657], [4.321, 5.8, 7.16], [5.521, 7.92, 12.834], [0.691, 4.491, 14.14], [9.043, 8.863, 9.947], [6.327, 4.419, 13.404], [9.126, 4.853, 10.497], [0.946, 1.65, 8.422], [9.352, 7.517, 9.15], [2.76, 8.645, 8.191], [5.85, 1.35, 9.64], [4.358, 5.978, 16.033], [8.089, 6.135, 5.554], [7.242, 4.876, 6.201], [9.726, 3.754, 13.946], [4.535, 2.415, 9.718], [0.897, 1.124, 11.063], [6.336, 0.711, 5.298], [5.445, 9.239, 13.992], [1.61, 3.498, 10.238], [6.229, 2.314, 7.337], [5.435, 2.909, 11.42], [1.321, 5.716, 17.75], [0.662, 1.818, 6.811], [0.393, 9.435, 6.204], [3.767, 2.085, 8.272], [6.037, 2.273, 5.74], [2.039, 2.406, 6.235], [8.977, 3.139, 8.009], [6.831, 1.205, 8.338], [1.401, 10.196, 11.658], [0.237, 0.528, 5.905], [6.647, 10.227, 7.717], [4.456, 2.57, 5.599], [3.451, 2.866, 6.854], [10.314, 9.689, 14.098], [1.895, 8.942, 5.762], [1.564, 4.712, 11.296], [9.952, 2.892, 6.726], [6.951, 3.549, 5.228], [3.434, 4.455, 7.137], [9.718, 8.455, 5.611], [8.378, 7.651, 6.146], [4.49, 4.001, 9.477], [1.733, 4.378, 12.894], [3.227, 8.516, 6.617], [2.688, 10.152, 12.639], [7.853, 4.324, 11.383], [10.502, 5.21, 11.306], [3.613, 6.975, 6.29], [2.792, 5.662, 10.773], [5.479, 5.599, 11.126], [6.135, 9.835, 6.22], [8.655, 6.297, 9.981], [0.512, 7.299, 9.055], [9.002, 8.762, 14.304], [0.296, 9.447, 7.817], [5.799, 5.492, 6.594], [6.236, 4.286, 11.8], [1.606, 9.316, 10.329], [1.719, 0.13, 22.014], [5.554, 8.884, 21.535], [6.425, 1.959, 17.866], [0.351, 0.134, 23.487], [1.5, 7.164, 19.92], [9.556, 1.88, 23.115], [1.718, 7.13, 22.013], [9.556, 8.878, 23.117], [4.212, 5.769, 17.736], [9.035, 1.766, 17.837], [4.159, 0.264, 19.548], [9.454, 0.142, 19.63], [5.599, 7.133, 23.493], [5.256, 1.144, 16.055], [8.411, 0.13, 23.543], [2.808, 7.224, 18.277], [2.831, 1.88, 21.731], [0.342, 5.333, 19.471], [4.199, 7.106, 19.801], [1.245, 1.698, 17.649], [0.352, 7.133, 23.488], [8.411, 3.631, 23.542], [4.304, 8.879, 23.118], [6.968, 7.13, 22.019], [9.122, 8.955, 17.799], [0.304, 5.386, 21.53], [10.569, 8.944, 19.382], [8.079, 1.88, 21.731], [6.991, 0.13, 16.241], [9.501, 3.898, 19.028], [5.348, 5.399, 19.464], [1.719, 3.63, 22.014], [5.284, 8.899, 19.487], [8.41, 7.129, 23.544], [5.6, 0.132, 23.492], [8.08, 5.381, 21.73], [3.936, 1.874, 17.595], [2.794, 0.152, 17.988], [8.082, 8.88, 21.731], [5.6, 3.632, 23.493], [4.303, 5.38, 23.119], [8.132, 3.74, 16.148], [1.381, 3.583, 19.853], [4.304, 1.879, 23.12], [5.132, 2.054, 19.45], [3.861, 8.883, 18.078], [0.304, 8.885, 21.531], [5.553, 5.385, 21.536], [6.592, 8.714, 17.894], [0.351, 3.632, 23.486], [3.158, 3.631, 23.542], [5.198, 1.631, 14.251], [6.712, 0.065, 19.828], [7.775, 3.499, 18.075], [6.722, 7.182, 19.94], [6.968, 0.129, 22.02], [4.16, 3.774, 19.398], [6.684, 3.557, 19.914], [3.085, 7.081, 16.031], [3.159, 0.13, 23.542], [7.881, 0.073, 18.17], [0.304, 1.885, 21.529], [2.832, 8.881, 21.727], [1.46, 0.126, 19.767], [9.555, 5.38, 23.116], [6.967, 3.631, 22.019], [5.552, 1.886, 21.535], [0.127, 1.857, 19.314], [1.35, 8.773, 17.815], [3.158, 7.13, 23.541], [7.877, 7.167, 18.218], [2.831, 5.381, 21.729], [1.256, 3.698, 15.471], [9.995, 2.353, 15.78], [8.47, 6.798, 16.297], [5.825, 8.807, 11.512], [6.914, 5.36, 18.115], [7.065, 8.567, 15.373], [7.004, 7.286, 13.265], [5.327, 0.626, 12.242], [0.184, 5.989, 14.534], [5.784, 6.634, 15.676], [8.152, 8.995, 11.851], [9.556, 6.955, 19.266], [10.15, 0.67, 14.607], [1.014, 8.932, 14.886], [3.192, 8.8, 14.433], [0.167, 7.394, 16.166], [2.695, 3.749, 17.227], [4.12, 7.253, 13.147], [7.969, 5.275, 14.459], [7.39, 0.409, 12.299], [3.699, 10.394, 16.077]]}, "run_times": ["melt and quench of 2 cells with the learned potential PET-MAD, 64 runs (165 atoms): 2,091 to 6,829 s each on 4 vCPUs (AMD EPYC, Intel Xeon).", "r²SCAN relaxation in VASP, 128 runs (165 atoms): 1,042 to 4,880 s each on 16 vCPUs (AMD EPYC, Intel Xeon).", "HSE06 single point in VASP, 4 runs (165 atoms): 1,781 to 2,546 s each on 16 vCPUs (AMD EPYC)."]}